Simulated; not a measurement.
{"step": "CH2CHC* → CHCHC* + H*", "face": "C49-TiSi₂(021)", "about": "Part of a network of reactions for the thermal atomic layer deposition of TiSi2 on itself. The slab was cut from the crystal at rev-vdW-DF2's lattice (a = 3.537, b = 13.585, c = 3.572 Å), and is 8.6 Å thick, with its lowest 56% of atoms held and Si outermost. In rev-vdW-DF2 it had the lowest surface energy, by only 0.1%, of 34 endings of 9 low-index faces that aren't polar, each in its smallest cell, at chemical potentials midway between those of the film's equilibria with its two neighbouring solids. In rev-vdW-DF2's tests of this slab with Cl, CO and an adatom, a finer k-mesh than the energies' moved an energy of adsorption by up to 0.010 eV (0.7%), a wider cell (where the site was the same) by 0.01 eV (0.8%), and more held layers by 0.04 eV (3.3%), where the percentages are of those energies' mean size. By rev-vdW-DF2's static energies this ending would take up more Si even at the film's Si-poor limit, so a lone fragment here binds to a face that would probably be partly covered. The solid TiSi2 of a cycle's reactions is the usual form, against which this one's static energy is -0.015 eV an atom in rev-vdW-DF2. The film is taken to be this form of the crystal, though it may grow in another, or be amorphous.", "method": "Plane-wave PAW DFT in our DFT code. rev-vdW-DF2 made the structures and vibrations, from starts that learned potentials proposed, and r²SCAN+rVV10, optB88-vdW and RPBE are single points on those structures. optB88-vdW is close kin to rev-vdW-DF2, so their agreement shows little, and RPBE has no dispersion, so it binds large fragments too weakly. A star marks what is adsorbed. Each fragment is alone in its cell on a clean face, where a film that grows is crowded and rough. Energies are electronic, with no zero-point energy unless they say so. The slab is Ti30Si60, with its lowest 50 atoms held, in a cell of 1.36 nm² by 25 Å, with a dipole correction. Its k-mesh is 2×2 shifted for structures and 3×3 for energies, which are extrapolated from a Gaussian smearing of 0.2 eV. Each energy had a search for lower electronic states. rev-vdW-DF2's also tested for a magnet, and the other methods have spin only where it found one. Wavenumbers are with the slab held still, so by the reduced mass the stretch of a bond to one of its atoms is too low, by up to about half where that atom is much the lighter. Reactants and products are each at their lowest found, and apart, from runs that aren't among those timed here. Atoms count as bonded within 1.22 times the sum of their covalent radii plus 0.1 Å, and hollows of different stacking aren't told apart.", "search": "The learned potential PET-MAD began 18 scans and 40 guesses with the bonds half made, and refined the lowest, which it also tried at 24 other places. Another learned potential climbed from 32 copies of the lowest tops. DFT tried 3 of the lowest paths, and a lower one may exist. Moves between sites and conformers are taken to be faster than the step. One calculator jumped between all these structures, which is the likely cause of any warning on its trajectory's energy.", "known_errors": ["Against 15 barriers of small molecules on Ru, Rh, Ir and NiAl, derived from measurements (three are those of functionals that match molecular beams, one of them RPBE), the mean absolute error was 0.41 eV (46% of the mean size) in rev-vdW-DF2, 0.50 (55%) in r²SCAN+rVV10, 0.35 (39%) in optB88-vdW and 0.16 (18%) in RPBE. On average rev-vdW-DF2 put the 7 from the gas 0.56 eV (77%) too low, the 5 splittings on the surface 0.29 eV (31%) too low and the 3 recombinations 0.28 eV (22%) too high. In rev-vdW-DF2, 29 differences between them of over 0.2 eV (0.87 on average) were 58% off, and 86% had the right sign. So rev-vdW-DF2 missed our pass mark (0.2 eV and 25%, with differences under 50% off and 85% right in sign). RPBE met it. Trends between faces are barely tested. No measured case had a halogen, a precursor or a large ligand, or was on Mo or a silicide.", "A random 162 steps were searched again on PET-MAD alone, about three times as hard and from another seed. In rev-vdW-DF2 its top was over 0.1 eV lower (about 14% of a typical barrier) in 24, and that much higher in 11. Only 10 of the lower ones were converged saddles that lead to the products, and those were at most 0.5 eV lower.", "As a test of the program alone, VASP made r²SCAN+rVV10 single points on the same structures for 1099 steps of smaller fragments without spin. Its barriers differed from our DFT code's by a mean 0.004 eV (0.6% of their mean size), and by at most 0.03."], "outcome": "The top is a saddle that was converged on DFT's forces, with a negative curvature along its mode. DFT relaxations from its two sides gave the structures before and after it. Those could stop at 0.05 eV/Å, so either may be a shelf and no true minimum.", "top_above_the_reactants_eV": {"rev-vdW-DF2": 0.91, "r²SCAN+rVV10": 1.01, "optB88-vdW": 0.99, "RPBE": 1.06, "range": "0.15 eV, 15% of their mean size (0.10 eV without RPBE)"}, "reaction_energy_eV": {"rev-vdW-DF2": -0.24, "r²SCAN+rVV10": -0.3, "optB88-vdW": -0.23, "RPBE": -0.13, "range": "0.17 eV, 76% of their mean size (0.07 eV without RPBE)", "signs": "agree"}, "rates": {"about": "By transition-state theory, at kT/h over the highest in free energy of the top and the two sides, with no tunnelling, diffusion or count of equivalent paths. Where two fragments meet, a constant is per site, and is to be multiplied by both coverages. The adsorbate's atoms vibrate harmonically on a rigid slab, with imaginary modes and those under 50 cm⁻¹ raised to that, which understates the entropy of what is loosely bound.", "°C": [200, 300, 400], "forward": {"rev-vdW-DF2_zero_point_change_to_the_top_eV": -0.16, "rev-vdW-DF2_prefactor_over_the_top_at_300_°C_per_s": "5.1e+12", "log10_rate_constant_per_s": {"rev-vdW-DF2": [4.7, 6.1, 7.2], "r²SCAN+rVV10": [3.6, 5.2, 6.4], "optB88-vdW": [3.7, 5.4, 6.5], "RPBE": [3.1, 4.8, 6.0], "range": [1.6, 1.3, 1.2], "range_without_RPBE": [1.1, 0.9, 0.8]}}, "backward": {"rev-vdW-DF2_zero_point_change_to_the_top_eV": -0.06, "rev-vdW-DF2_prefactor_over_the_top_at_300_°C_per_s": "7.8e+12", "log10_rate_constant_per_s": {"rev-vdW-DF2": [1.3, 3.3, 4.8], "r²SCAN+rVV10": [-0.5, 1.9, 3.5], "optB88-vdW": [0.5, 2.7, 4.2], "RPBE": [0.8, 2.9, 4.5], "range": [1.8, 1.4, 1.3], "range_without_RPBE": [1.8, 1.4, 1.3]}}}, "in_rev-vdW-DF2": {"apart": {"CH2CHC*": "C to 1 Si and 2 Ti; C to 1 Ti; C to 1 Si", "CHCHC*": "C to 1 Si and 2 Ti; C to 1 Ti; C to 1 Si and 1 Ti", "H*": "H to 1 Si"}, "along_the_path": {"before": {"eV_against_the_top_on_the_structures_mesh": -0.88, "parting_C4–H5_Å": 1.1, "bonded": "C to 1 Si and 2 Ti; C to 1 Ti; C to 1 Si"}, "top": {"eV_against_the_top_on_the_structures_mesh": 0.0, "parting_C4–H5_Å": 1.55, "bonded": "C to 1 Si and 2 Ti; C to 1 Ti; C to 1 Si and 1 Ti; H to 1 Ti"}, "after": {"eV_against_the_top_on_the_structures_mesh": -0.81, "parting_C4–H5_Å": 2.67, "bonded": "C to 1 Si and 2 Ti; C to 1 Ti; C to 1 Si and 1 Ti; H to 1 Si and 1 Ti"}}, "at_the_top": {"bonds_to_the_slab_Å": {"C1–Si(s)": [1.89], "C1–Ti(s)": [2.14, 2.29], "C2–Ti(s)": [2.34], "C4–Si(s)": [1.89], "C4–Ti(s)": [2.34], "H5–Ti(s)": [1.86]}, "own_bonds_Å": {"C1–C2": 1.4, "C2–H3": 1.1, "C2–C4": 1.44, "C4–H6": 1.1}, "bader_charge_e": -2.11, "bader_charges_e": {"C1": -1.17, "C2": -0.08, "H3": 0.04, "C4": -0.82, "H5": -0.14, "H6": 0.07}, "work_function_eV": {"clean": 4.95, "with_it": 4.67}, "d_band_centre_of_the_bonded_atoms_when_clean_eV": 1.01, "largest_move_of_a_slab_atom_Å": 0.37, "wavenumbers_cm-1": "1035i 236 327 343 388 449 503 542 689 836 949 1034 1196 1255 1376 1382 2947 2995", "structure_Å": "C1 0.00 0.00 0.42; C2 0.51 -1.03 1.21; H3 1.20 -0.77 2.03; C4 0.50 -2.44 0.89; H5 1.86 -2.63 0.17; H6 0.92 -3.09 1.67; Ti(s) -1.33 0.92 -0.99; Ti(s) 1.28 -1.28 -0.99; Si(s) 1.12 1.50 0.14; Si(s) -0.56 -3.32 -0.40"}}, "run_times": ["a search for a fragment's poses with the learned potential PET-MAD (96 atoms): 502 s on 16 vCPUs (Intel Xeon).", "a search for a step's saddles with the learned potential PET-MAD (96 atoms): 714 s on 16 vCPUs (AMD EPYC).", "rev-vdW-DF2 search for a saddle and its ends in our DFT code, with the learned potential PET-MAD choosing the steps (96 atoms): 1,827 s on 16 vCPUs (Intel Xeon).", "rev-vdW-DF2 relaxation of a slab in our DFT code (90 atoms): 52 s on 16 vCPUs (Intel Xeon).", "rev-vdW-DF2 single point on a slab in our DFT code, with a search for lower electronic states, 3 runs (90 to 96 atoms): 31 to 533 s each on 16 vCPUs (AMD EPYC, Intel Xeon).", "r²SCAN+rVV10 single point on a slab in our DFT code, with a search for lower electronic states, 2 runs (90 to 96 atoms): 119 to 270 s each on 16 vCPUs (AMD EPYC, Intel Xeon).", "optB88-vdW single point on a slab in our DFT code, with a search for lower electronic states, 2 runs (90 to 96 atoms): 33 to 87 s each on 16 vCPUs (AMD EPYC).", "RPBE single point on a slab in our DFT code, with a search for lower electronic states, 2 runs (90 to 96 atoms): 44 to 76 s each on 16 vCPUs (AMD EPYC, Intel Xeon).", "searches for saddles and their ends with a learned potential, and not DFT (96 atoms): 15 s on one shared H100.", "rev-vdW-DF2 force constants of an adsorbate by finite differences in our DFT code (96 atoms): 698 s on 16 vCPUs (AMD EPYC)."]}